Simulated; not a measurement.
{"formula": "Sc2NiGe2", "space_group": "C2/m", "property": "magnetic moments under pressure", "method": {"name": "r²SCAN, from cells of slightly less and more volume with the shape and atoms relaxed, at 0 K", "program": "dft", "known_error": "In our tests of r²SCAN on three strongly magnetic metals, the net moment's fall with pressure was within 12% of the measured one in two of them, but three times too small in YFe₂, and in 29 crystals whose d ln m/d ln V was 1 or more, another meta-GGA found no magnetic order in half, and typically differed by a factor of two in the rest."}, "notes": ["The remaining notes are on the crystal's structure and ground state.", "r²SCAN can give a metal moments that are too large, or that the real one lacks, and can choose the wrong order."], "values": {"log_moment_slope_with_log_volume": 0.27, "hydrostatic_bulk_modulus_GPa": 114}, "structure": {"cell": {"a": 9.852, "b": 4.044, "c": 9.604, "beta": 117.56}, "sites": [["Sc", "4i", 0.0058, 0, 0.3296], ["Sc", "4i", 0.1836, 0, 0.1048], ["Ni", "4i", 0.2771, 0, 0.6483], ["Ge", "4i", 0.3514, 0, 0.4328], ["Ge", "4i", 0.4786, 0, 0.1222]], "relaxed_in": "r²SCAN", "starting_structure": "a calculated one from the Open Quantum Materials Database"}, "ground_state": {"method": "r²SCAN", "program": "dft", "energy_above_hull_meV_per_atom": 13, "magnetic_order": "ferromagnetic"}, "notes_on_the_results": {"notes": ["With 2% less and more volume (steps of 0.02 in ln V), and the shape and atoms relaxed, in the same magnetic order, the pressure changes by +2.38 and −2.18 GPa, which is a bulk modulus of 114 GPa. Each 1% of volume changes a by 0.35%, b by 0.30% and c by 0.38%, and the angles too.", "The integral of the spin density's size, which is 0.14 μB per atom, changes by −0.58% when squeezed and by +0.51% when stretched, so d ln m/d ln V is 0.27. The net moment changes by −0.003 and +0.002 μB per formula unit."]}, "run_times": {"this_property": ["r²SCAN relaxation in a fixed cell, 7 runs (10 atoms, 540 k-points, spin-polarised): from 34 s (2 steps) to 1.9 min (5 steps) on 16 vCPUs (Intel Xeon), summing to 8.3 min."]}}